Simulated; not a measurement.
{"formula": "CsRb2KI4", "space_group": "P2/m", "property": "spin–orbit splittings at the band edges", "method": {"name": "r²SCAN with spin–orbit coupling", "program": "dft", "known_error": "In our tests on 11 semiconductors with no atom heavier than tellurium, r²SCAN's split-off energies were typically 5% under the measured ones (in Carrier and Wei, arXiv:cond-mat/0403409), while its gaps are usually too narrow, and its spin splittings have had only one test against measurement (Sakano et al., arXiv:1205.3005)."}, "notes": ["The bands, and so the gap, were made self-consistent with spin–orbit coupling, with no atom moved.", "The crystal has an inversion, which with time reversal keeps every level twofold, so no band's spins are split.", "The remaining notes are on the crystal's structure and ground state.", "The gap of a halide in r²SCAN+rVV10 is typically 25 to 35% too narrow, by our tests.", "With spin–orbit coupling a gap in r²SCAN+rVV10 is usually too narrow, so it needn't be nearer the real one than the gap without."], "caution": "Some of these results are doubtful; see the notes after them.", "values": {"r²SCAN_gap_without_the_coupling_eV": 4.5, "r²SCAN_gap_with_the_coupling_eV": 4.19, "valence_top_at": "Γ", "conduction_bottom_at": "Γ", "valence_spin_splitting_meV": 0, "valence_spin_splitting_coefficient_α_eV_Å": 0, "conduction_spin_splitting_meV": 0, "conduction_spin_splitting_coefficient_α_eV_Å": 0}, "structure": {"cell": {"a": 8.972, "b": 5.179, "c": 9.011, "beta": 109.37}, "sites": [["Cs", "1a", 0, 0, 0], ["Rb", "1e", 0.5, 0.5, 0], ["Rb", "1g", 0.5, 0, 0.5], ["K", "1f", 0, 0.5, 0.5], ["I", "2m", 0.2472, 0, 0.7375], ["I", "2n", 0.256, 0.5, 0.2644]], "relaxed_in": "r²SCAN+rVV10", "starting_structure": "a calculated one from the Alexandria database"}, "ground_state": {"method": "r²SCAN+rVV10", "program": "dft", "energy_above_hull_meV_per_atom": 21, "magnetic_order": "none"}, "notes_on_the_results": {"notes": ["Without the coupling, the valence edge at Γ has three levels within 12 meV. With it, the second pair of levels there lies 15 meV lower than the first, and the third 279 meV lower. The closest fit to one threefold level has a split-off energy of 271 meV. That doesn't count as a value, since without the coupling another level lies only 248 meV beyond them, and may be among those pairs.", "Without the coupling, the conduction edge isn't a threefold level that lies clear of the other bands, so it gets no split-off energy."]}, "run_times": {"this_property": ["r²SCAN single point, 2 runs (8 atoms): 14 s (32 k-points) and 17 s (96 k-points) on 4 vCPUs (Intel Xeon).", "r²SCAN single point with band energies, 2 runs (8 atoms, 32 k-points): 10 s (bands at 5 k-points) and 39 s (bands at 46 k-points) on 4 vCPUs (Intel Xeon).", "r²SCAN+SOC single point with band energies (8 atoms, 32 k-points, with a search for the band edges over many further k-points): 8 s on 16 vCPUs (AMD EPYC).", "Together these used 7.5 vCPU-minutes."]}}